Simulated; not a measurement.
{"formula": "EuGa2Si2O8", "space_group": "P-3", "property": "magnetic ground state among collinear orders", "method": {"name": "r²SCAN", "program": "dft", "known_error": "On compounds whose moments are Eu's in our tests, it told rightly whether a magnet has a net moment or is an antiferromagnet in 40 of 65, gave a net moment to 25 of the 51 antiferromagnets, and gave moments to all 6 that have no magnetic order. Its competing phases and elements may have used any of our builds. Put on one zero, their energies agreed within 0.13 meV per atom in nine of ten, but about one magnetic run in fifty ended in another state."}, "notes": ["The moments are spins alone, and a site's is that within a sphere whose radius is about 0.4 of its atom's shortest bond.", "The polarisation is averaged over about 0.1 eV.", "r²SCAN can make the volume of a compound of divalent Eu 5% too small.", "r²SCAN can choose the wrong magnetic order in a metal."], "caution": "Some of these results are doubtful; see the notes after them.", "structure": {"cell": {"a": 5.247, "c": 7.74}, "sites": [["Eu", "1a", 0, 0, 0], ["Ga", "2d", "1/3", "2/3", 0.2914], ["Si", "2d", "1/3", "2/3", 0.7255], ["O", "2d", "1/3", "2/3", 0.5208], ["O", "6g", 0.0199, 0.4041, 0.8024]], "relaxed_in": "r²SCAN", "starting_structure": "a calculated one, made by putting other elements into a structure from the Materials Project or the Crystallography Open Database and relaxing it with the learned potential PET-OMat"}, "values": {"magnetic_order": "ferromagnetic", "kind_of_order_is_decided_in_this_method": false, "net_moment_μB_per_formula_unit": 7.0, "magnetisation_T": 0.44, "site_moments_μB": {"Eu": 6.81}, "list_of_orders": [{"order": "parallel spins", "energy_meV_per_magnetic_atom": 0}, {"order": "spins opposed in none of the Eu–Eu pairs at 5.25 Å and all at 7.74 Å", "energy_meV_per_magnetic_atom": 0.1}, {"order": "spins opposed in 2/3 of the Eu–Eu pairs at 5.25 Å and none at 7.74 Å", "energy_meV_per_magnetic_atom": 0.4}, {"order": "spins opposed in 2/3 of the Eu–Eu pairs at 5.25 Å and all at 7.74 Å", "energy_meV_per_magnetic_atom": 0.4}]}, "ground_state": {"method": "r²SCAN", "program": "dft", "energy_above_hull_meV_per_atom": 1}, "notes_on_the_results": {"notes": ["By their coarse meshes of k-points, the list's energies can be several meV off.", "Going by its formulas, the lowest mixture of competing phases holds more trivalent Eu than the crystal does. r²SCAN binds that ion too weakly, and so puts the crystal too low against that mixture.", "The magnetic order is undecided, since the lowest states are too close to rank with confidence. One of them has opposed spins and no net moment, and the values are for another.", "This is the lowest state found from six collinear starts. The list's distances and energies, per Eu, are from rougher runs with fewer k-points, on the structure relaxed from parallel spins.", "It isn't a half-metal: the minority spin has a gap of 4.81 eV, but the Fermi level lies 0.13 eV above it. r²SCAN puts europium's filled 4f states too high, which often closes a gap, and then makes its magnetic order and spin polarisation unreliable. In that functional the crystal's electrons nearly fill whole bands, so the real one may well be a semiconductor."]}}